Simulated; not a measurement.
{"reaction": "SeF2 + NH3 → SeF(NH2) + HF", "what": "Exchange of F in selenium difluoride with NH3, in the gas", "ligands": {"NH2": "amido"}, "about": "Each species is calculated as one uncharged molecule in vacuum, in its lowest form found, whatever its form in a real solid, liquid or vapour. Molecules are chosen to fill series, and some have never been made.", "series": ["Exchange of F in MF2 with NH3, in the gas", "Exchange of X in SeX2 with NH3, in the gas"], "method": {"program": "The DFT code, in Gaussian basis sets, with all electrons and scalar relativity (X2C).", "structures": "Shapes, conformers and spins were searched with the learned potential OrbMol-v2. The lowest few of each spin were then relaxed in PBE0-D3(BJ), which also gave the harmonic vibrations. That used x2c-TZVPPall on C and H, and the energies' basis on other atoms.", "energies": "Single points on those structures, each with a search for lower electronic states, in x2c-TZVPPall (quadruple zeta from K on) with added diffuse functions, and with no counterpoise correction. Open shells are unrestricted, and so is a singlet where that lowers it. Each species has the spin that is lowest in ωB97M-V, which is the main method. ωB97M(2) is a double hybrid.", "CCSD(T)": "On restricted Hartree–Fock orbitals, in x2c-TZVPPall, plus MP2's change on going to x2c-QZVPPall with added diffuse functions. Hf to Hg instead have cc-pwCVTZ-PP and cc-pwCVQZ-PP, with core potentials. The valence is correlated, with any shells just under it, and the rest is frozen. It isn't extrapolated to a complete basis.", "thermal_terms": "An ideal gas at 1 bar, of rigid rotors with PBE0-D3(BJ)'s unscaled harmonic vibrations. The entropy of modes under about 100 cm⁻¹ is damped by Grimme's formula. Only one conformer counts, so entropies and free energies of floppy molecules are rough. All the methods share these terms, and the spin–orbit shift.", "charges_and_bond_orders": "Intrinsic charges and spin populations come from the DFT code's own form of intrinsic atomic orbitals, and bond orders are Wiberg–Mayer indices in similar orbitals.", "spin_orbit_coupling": "Only degenerate radicals' first-order lowering is counted, from their PBE0 orbitals, or for a free atom from the DFT code's built-in PBE atom."}, "check_against_measurements": "This reaction counts as unchecked, as the check had too few cases like it. On 30 measured exchange enthalpies (nearly all the mean, per ligand, of replacing all of a centre's halides, methyls or hydrides with HF or water), ωB97M-V is off by a mean of 5 kJ/mol (11%), and passes the marks that were set beforehand.", "check_of_the_search": "Of 139 random reactions that were searched again, with 2.5 times the effort and other random starts, 0 of 263 species and 2 of 32 saddles came out over 4 kJ/mol lower. The largest fall in a barrier was 41 kJ/mol (13%). The reaction enthalpies moved by a mean of 0.1 kJ/mol (0.04%). That leaves out 1 whose repeat hadn't ended.", "products_less_reactants": {"enthalpy_at_298_K_kJ_per_mol": {"ωB97M-V": -49.0, "PBE0-D3(BJ)": -57.2, "r²SCAN-D4": -50.5, "ωB97M(2)": -51.4, "CCSD(T)": -58.4}, "agreement": "The 5 values agree on its sign. They span 9 kJ/mol, or 19% of ωB97M-V's.", "its_parts_kJ_per_mol": {"ωB97M-V electronic energy": -48.3, "spin–orbit shift": 0.0, "PBE0-D3(BJ) zero-point energy": -0.7, "heating to 298 K": -0.1}, "PBE0-D3(BJ)_entropy_at_298_K_J_per_mol_K": -7, "ωB97M-V_Gibbs_energy_at_1_bar_kJ_per_mol": {"298 K": -47, "500 K": -46, "700 K": -46}, "D3(BJ)_dispersion's_part_of_PBE0's_value_kJ_per_mol": -2.1}, "barrier": {"path": "One step, in the reactant's spin, in which one molecule of the co-reactant binds to the centre, and passes a hydrogen to the leaving ligand's donor atom. No other mechanism was searched, and one may be faster. Any complex of the two reactants isn't calculated here. Where a Lewis acid meets a base such as NH3 or H2O, the barrier from their complex can be higher by 100 kJ/mol or more.", "search": "It's the lowest found in 16 tries with the learned potential OrbMol-v2, refined in PBE0-D3(BJ). It was followed downhill to both sides in PBE0-D3(BJ) too.", "check_against_measurements": "This kind of step is unchecked, as the check had no such case. A check on 9 measured activation energies (of β-hydride elimination from alkyls of B, Al and Ga, and of the decay of SiH4, Si2H6 and GeH4) missed its marks, as only 5 gave a saddle in PBE0. With ωB97M-V added for such saddles, 9 of the same cases give one, and ωB97M-V is off by a mean of 10 kJ/mol (6.3%), and most on Si2H6, whose saddle lies under its products. Its changes between like molecules are 83% off, and too few are clear for a verdict.", "from_the_separate_reactants_to_the_saddle_without_tunnelling": {"enthalpy_at_298_K_kJ_per_mol": {"ωB97M-V": 96.0, "PBE0-D3(BJ)": 79.5, "r²SCAN-D4": 70.2, "ωB97M(2)": 99.3, "CCSD(T)": 98.7}, "agreement": "The 5 values agree on its sign. They span 29 kJ/mol, or 30% of ωB97M-V's.", "its_parts_kJ_per_mol": {"ωB97M-V electronic energy": 102.4, "spin–orbit shift": 0.0, "PBE0-D3(BJ) zero-point energy": -0.8, "heating to 298 K": -5.6}, "PBE0-D3(BJ)_entropy_at_298_K_J_per_mol_K": -151, "ωB97M-V_Gibbs_energy_at_1_bar_kJ_per_mol": {"298 K": 141, "500 K": 172, "700 K": 202}, "D3(BJ)_dispersion's_part_of_PBE0's_value_kJ_per_mol": -5.5}, "saddle_in_PBE0-D3(BJ)": {"imaginary_wavenumber_cm⁻¹": 761, "breaking": [{"bond": "N–H", "length_Å": 1.263, "order": 0.45}, {"bond": "Se–F", "length_Å": 2.256, "order": 0.25}], "forming": [{"bond": "F–H", "length_Å": 1.124, "order": 0.38}, {"bond": "Se–N", "length_Å": 2.0, "order": 0.77}], "moving_hydrogen's_intrinsic_charge_e": 0.4, "centre's_intrinsic_charge_e": 0.75, "atoms_Å": "Se 0.000 0.000 0.000; F -1.674 -0.568 0.205; F -1.297 1.831 0.238; N 0.935 1.767 -0.068; H -0.241 2.193 0.106; H 1.594 1.870 0.692; H 1.370 1.925 -0.966"}}, "rates": {"method": "Transition-state theory for this one path, with no tunnelling or recrossing, for a free precursor molecule in 100 Pa of the co-reactant. It's capped where the step or its reverse would outrun the collisions of hard spheres 5 Å across. Where the two bind by over about 90 kJ/mol, most of the precursor can be held as their complex, and reacts more slowly than this. It's the forward rate alone, in the high-pressure limit, so a small molecule at a reactor's pressure can be far slower, and a surface far faster. The rates aren't checked against measurements, and an error of 10 kJ/mol changes one 8-fold at 300 °C. The methods share their entropies, whose error can be tenfold too, and isn't in the spread.", "200 °C": {"log10_of_the_rate_per_s": {"ωB97M-V": -8.5, "PBE0-D3(BJ)": -6.7, "r²SCAN-D4": -5.7, "ωB97M(2)": -8.9, "CCSD(T)": -8.8}, "spread_across_methods_in_powers_of_ten": 3.2, "in_ωB97M-V": {"set_by": "the saddle", "ΔH_kJ_per_mol": 96, "log10_of_the_prefactor_of_exp(−ΔH/RT)_per_s": 2.1}}, "300 °C": {"log10_of_the_rate_per_s": {"ωB97M-V": -6.6, "PBE0-D3(BJ)": -5.1, "r²SCAN-D4": -4.3, "ωB97M(2)": -6.9, "CCSD(T)": -6.9}, "spread_across_methods_in_powers_of_ten": 2.6, "in_ωB97M-V": {"set_by": "the saddle", "ΔH_kJ_per_mol": 97, "log10_of_the_prefactor_of_exp(−ΔH/RT)_per_s": 2.2}}, "400 °C": {"log10_of_the_rate_per_s": {"ωB97M-V": -5.3, "PBE0-D3(BJ)": -4.0, "r²SCAN-D4": -3.3, "ωB97M(2)": -5.5, "CCSD(T)": -5.5}, "spread_across_methods_in_powers_of_ten": 2.3, "in_ωB97M-V": {"set_by": "the saddle", "ΔH_kJ_per_mol": 98, "log10_of_the_prefactor_of_exp(−ΔH/RT)_per_s": 2.3}}}, "species": [{"species": "SeF2", "name": "selenium difluoride", "formula": "F2Se", "spin": "singlet", "starts_relaxed": {"by the learned potential": 8, "by DFT, until clearly higher": 3}, "in_PBE0-D3(BJ)": {"bonds_to_the_centre": [{"ligand": "F", "count": 2, "distances_Å": {"Se–F": 1.73}, "bond_order": 0.78, "relaxed_force_constant_N_per_m": 444, "ligand's_intrinsic_charge_e": -0.46}], "angles_degrees": {"F–Se–F": [97]}, "centre's_charge_e": {"intrinsic": 0.93, "Bader": 1.21}, "dipole_moment_D": 1.94, "highest_filled_level_eV": -7.19, "orbital_gap_eV": 4.81, "zero_point_energy_kJ_per_mol": 10.0, "entropy_at_298_K_J_per_mol_K": 271, "strongest_harmonic_infrared_bands_[cm⁻¹,km/mol]": [[265, 4], [688, 103], [719, 56]], "atoms_Å": "Se 0.000 0.000 0.000; F -1.313 -0.643 -0.924; F -0.797 1.451 0.500"}}, {"species": "NH3", "name": "ammonia", "formula": "H3N", "smiles": "N", "spin": "singlet"}, {"species": "SeF(NH2)", "name": "amidofluoroselenium", "formula": "H2FNSe", "spin": "singlet", "starts_relaxed": {"by the learned potential": 24, "by DFT, until clearly higher": 3}, "in_PBE0-D3(BJ)": {"bonds_to_the_centre": [{"ligand": "F", "count": 1, "distances_Å": {"Se–F": 1.782}, "bond_order": 0.65, "relaxed_force_constant_N_per_m": 341, "ligand's_intrinsic_charge_e": -0.53}, {"ligand": "NH2", "count": 1, "distances_Å": {"Se–N": 1.765}, "bond_order": 1.14, "relaxed_force_constant_N_per_m": 379, "ligand's_intrinsic_charge_e": -0.15}], "angles_degrees": {"F–Se–N": [103]}, "centre's_charge_e": {"intrinsic": 0.68, "Bader": 0.98}, "dipole_moment_D": 2.33, "highest_filled_level_eV": -6.69, "orbital_gap_eV": 5.52, "zero_point_energy_kJ_per_mol": 75.1, "entropy_at_298_K_J_per_mol_K": 283, "strongest_harmonic_infrared_bands_[cm⁻¹,km/mol]": [[504, 221], [532, 22], [616, 78], [800, 30], [3686, 52]], "atoms_Å": "Se 0.000 0.000 0.000; F -0.861 -0.634 1.425; N -0.682 1.616 -0.189; H -1.636 1.683 -0.508; H -0.430 2.309 0.499"}}, {"species": "HF", "name": "hydrogen fluoride", "formula": "HF", "smiles": "F", "spin": "singlet"}], "run_times": ["search over shapes, conformers and spins, with the learned potential OrbMol-v2, 4 runs (2 to 5 atoms): 10 to 22 s each on 4 vCPUs (AMD EPYC, Intel Xeon).", "PBE0-D3(BJ) relaxations and vibrations, in the DFT code, 4 runs (2 to 5 atoms): 4 to 87 s each on 4 vCPUs (AMD EPYC).", "single points in four functionals, with PBE0's charges and bond orders, in the DFT code, 5 runs (2 to 7 atoms): 9 to 100 s each on 4 vCPUs (AMD EPYC).", "CCSD(T) in a triple-zeta basis, and MP2 in a quadruple-zeta one, in the DFT code, 3 runs (2 to 4 atoms): 3 to 10 s each on 4 vCPUs (AMD EPYC).", "CCSD(T) in a triple-zeta basis, and MP2 in a quadruple-zeta one, in the DFT code, 2 runs (5 to 7 atoms): 14 to 36 s each on 8 vCPUs (AMD EPYC).", "search for the saddle point, with the learned potential OrbMol-v2 (7 atoms): 73 s on 4 vCPUs (AMD EPYC).", "PBE0-D3(BJ) saddle search and vibrations, in the DFT code (7 atoms): 244 s on 4 vCPUs (AMD EPYC)."]}